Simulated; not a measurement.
{"material": "amorphous Ge₁₀Se₉₀", "family": "infrared chalcogenide glasses", "design": {"base": "Se", "second": "Ge", "second_percent": 10, "third": null, "third_percent": 0, "fourth": null, "fourth_percent": 0}, "nominal_atomic_percent": {"Ge": 10.0, "Se": 90.0}, "method": "A learned potential (a NEP) cooled 6 melts of about 100 atoms (starting temperature 1200 K) at 0.7 K/ps, under 0.3 GPa, and another, PET-MAD, annealed them. r²SCAN+rVV10 then relaxed each glass's atoms and volume at 0 K. The melts were cooled under a load, which was chosen to bring six trial glasses near their measured densities. So fast a quench leaves more disorder than a real glass has, and the composition may really crystallise or unmix. The cells were relaxed in r²SCAN+rVV10 at one k-point, without spin, first by VASP and then more tightly by our DFT code, which moved a cell's atoms by up to 1.36 Å. The density, the neighbours, the spectrum and HSE06's levels are our DFT code's, of the cells as it left them. The moduli, the formation energy and any dielectric constant are VASP's, of the cells as VASP had left them. A cell counts as relaxed if no force is over 0.15 eV/Å. A learned potential proposes how the ions follow a strain or a field, and directions in which it slides are pinned. That can leave one cell's modulus a fifth too high. The moduli are Voigt's averages, an upper bound. Neighbours are counted within 0.4 Å of the sum of their covalent radii but not across four-membered rings, and their means are over the atoms. The mean bond length averages each kind of bond's median. The formation energy is from the elements' crystals and molecules, whose runs had their own cutoff and k-meshes, with no correction. The electrons' responses are plain r²SCAN's. The spectrum is our DFT code's, of independent electrons on a 2×2×2 mesh, with the empty bands raised by HSE06's shift. Tauc's line is fitted where α is 100,000 to 400,000 per cm. The index is at 1550 nm, from that spectrum alone. The index leaves out the defects' absorption, below the Tauc gap or under 0.25 eV in r²SCAN. From that cut up to the foot of the range of Tauc's fit, or to 0.2 eV above the cut if that is higher, ε₂ is capped by a curve of Tauc's form, (1 − cut/E)², which is scaled to meet the spectrum there, so that ε₂ falls to zero with no step. That shape is a choice. The index's standard error holds the cut and the cap still. A nearly gapless cell's index can be a fifth from the others'. The gap between a cell's HSE06 levels is left out where its gap at Γ in r²SCAN+rVV10 is under 0.25 eV, as such a cell may have a lower state with spin. In plain r²SCAN the mean gap of the cells whose HSE06 gaps are given is 1.35 eV at Γ, but 1.26 eV on the spectrum's mesh, so a gap at Γ can overstate a cell's band gap.", "check_against_measurements": {"summary": "Against measurements on chalcogenide films and glasses, this method's mean error, and its root-mean-square error in a change, were: density 3% low and 4% (32 cases, and 1 with no value); Young's modulus 14% low and 20% (32 cases); index 7% high and 11% (18 cases); dielectric constant κ 4% high and 24% (8 cases, and 2 with no value); Tauc gap 22% low and 29% (27 cases). Over amorphous materials of all sorts, they were 1% high and 2% for 50 bond lengths, and 1% high and 13% for 53 coordination numbers. Between like materials the Tauc gap did no better than predicting no change. There were too few cases to judge dielectric constant κ. No formation energy or thermal conductivity was compared. The check didn't have the cap on the spectrum, or our DFT code's relaxation, spectra and levels, so the errors with those are untested.", "properties": {"density": {"bar": "met", "least_change_taken_as_resolved": "10%"}, "Young's modulus": {"bar": "missed, with an error in a change of 20%, against a bar of 13% and 44% for predicting no change", "least_change_taken_as_resolved": "22%"}, "refractive index": {"bar": "missed, with an error in a change of 11%, against a bar of 3.5% and 22% for predicting no change", "least_change_taken_as_resolved": "13%"}, "mean bond length": {"bar": "missed, with an error in a change of 2.7% among films, against a bar of 2% and 22% for predicting no change", "least_change_taken_as_resolved": "4%"}, "mean coordination number": {"bar": "missed, with an error in a change of 13% (15% among films), against a bar of 10% and 69% for predicting no change", "least_change_taken_as_resolved": "17%"}}, "failed": {"Tauc gap, between like materials": "an error in a change of 29%, against a bar of 9% and 24% for predicting no change"}}, "density_g_per_cm3": {"mean": 4.213, "standard_error": 0.028, "cells": 6}, "youngs_modulus_gpa": null, "refractive_index": {"mean": 2.563, "standard_error": 0.024, "cells": 6}, "static_dielectric_constant": {"mean": 7.798, "standard_error": 0.147, "cells": 3}, "tauc_gap_ev": {"mean": 1.613, "standard_error": 0.031, "cells": 6}, "mean_coordination": {"mean": 2.197, "standard_error": 0.003, "cells": 6}, "mean_bond_length_angstrom": {"mean": 2.366, "standard_error": 0.002, "cells": 6}, "formation_energy_ev_per_atom": {"mean": 0.0, "standard_error": 0.004, "cells": 6}, "reuss_lower_bound_on_youngs_modulus_gpa": null, "neighbours": {"Ge": {"Se": {"number": 4.0, "median_distance_angstrom": 2.385}}, "Se": {"Ge": {"number": 0.444, "median_distance_angstrom": 2.385}, "Se": {"number": 1.552, "median_distance_angstrom": 2.356}}}, "spectrum": {"note": "Near and below the gap it includes the defect states that so fast a quench leaves. There one cell's transition can dominate, and so coarse a mesh can exaggerate it. Points that those lowest transitions dominate are left out.", "photon_energy_ev": [1.1, 1.6, 2.1, 2.6, 3.1, 3.6, 4.1, 4.6], "epsilon_2": [0.441, 0.09, 1.212, 4.267, 6.33, 7.293, 7.265, 6.488]}, "each_cells_hse06_gap_between_levels_at_gamma_ev": [1.889, null, 2.012, 1.876, 1.924, 1.955], "hse06_shift_of_the_spectrum_ev": 0.588, "each_cells_refractive_index": [2.555, 2.666, 2.508, 2.53, 2.524, 2.591], "notes_on_the_results": {"why_null": "Values of youngs_modulus_gpa and reuss_lower_bound_on_youngs_modulus_gpa that aren't known to be sound are left out.", "remarks": ["Cell 2 gave no response to a field. As VASP had left it, its gap in r²SCAN is under 0.25 eV, which is too narrow for a finite field.", "HSE06's highest filled and lowest empty levels at Γ may be a defect's.", "HSE06's shift is how much further apart it puts the six levels on each side of the gap, on average, than r²SCAN does.", "Tauc's line is fitted to the cells' mean r²SCAN spectrum of independent electrons, raised by HSE06's shift, where α is 100,000 to 400,000 cm⁻¹.", "The cells that have a spectrum have a mean density of 4.213 g/cm³.", "The index depends on the place and the shape of its cut. With a linear ramp from 0.2 eV below the cut to 0.2 eV above it, in place of the cap, it would be 2.564."]}, "run_times": ["melt and quench on a learned NEP in LAMMPS, and an anneal on PET-MAD-S 1.6, 6 runs (100 atoms): 751 to 1,161 s each on 4 vCPUs (AMD EPYC, Intel Xeon).", "r²SCAN+rVV10 relaxation in our DFT code, 6 runs (100 atoms): 108 to 441 s each on 8 vCPUs (AMD EPYC, Intel Xeon).", "r²SCAN optical spectrum and HSE06 levels in our DFT code, 6 runs (100 atoms): 125 to 160 s each on 16 vCPUs (AMD EPYC, Intel Xeon)."]}